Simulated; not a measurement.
{"formula": "Sr3CaMn2FeO10", "space_group": "I4mm", "property": "band gap", "method": {"name": "HSE06, without phonons or spin–orbit coupling", "program": "dft", "known_error": "In our tests HSE06 and r²SCAN disagreed on which magnets are half-metals, as on Co₂MnSi and Co₂FeSi, and we have no test of one spin's gap against measurement."}, "notes": ["HSE06 exaggerates a metal's splitting of the spins, and can make a half-metal of one that really has no such gap, or no moments.", "The calculation keeps the crystal's symmetry, so it could miss a gap that needs orbitals or charges to order, or atoms to pair.", "The remaining notes are on the crystal's structure and ground state.", "r²SCAN+U can choose the wrong magnetic order, or give one to a crystal that really has none."], "caution": "The crystal's structure or ground state is in some doubt; see the notes after the results.", "values": {"band_gap_eV": 0.0, "gap_of_one_spin_eV": 1.91, "sizes_of_the_largest_moments_within_atomic_spheres_μB": {"Fe": 3.43, "Mn": 2.64}}, "structure": {"cell": {"a": 3.802, "c": 27.574}, "sites": [["Sr", "2a", 0, 0, 0], ["Sr", "2a", 0, 0, 0.134], ["Sr", "2a", 0, 0, 0.4023], ["Ca", "2a", 0, 0, 0.2701], ["Mn", "2a", 0, 0, 0.5624], ["Mn", "2a", 0, 0, 0.8401], ["Fe", "2a", 0, 0, 0.7032], ["O", "2a", 0, 0, 0.4935], ["O", "2a", 0, 0, 0.6334], ["O", "2a", 0, 0, 0.7714], ["O", "2a", 0, 0, 0.909], ["O", "4b", 0, 0.5, 0.0639], ["O", "4b", 0, 0.5, 0.2044], ["O", "4b", 0, 0.5, 0.3377]], "relaxed_in": "r²SCAN+U (U = 1.7 eV on Mn and 2.5 eV on Fe)", "starting_structure": "a calculated one from the Materials Project"}, "ground_state": {"method": "r²SCAN+U", "program": "dft", "energy_above_hull_meV_per_atom": 41, "band_gap_eV": 0.0, "magnetic_order": "ferromagnetic", "kind_of_order_is_decided_in_this_method": false}, "notes_on_the_results": {"notes": ["It is a half-metal in HSE06: the minority spin has a gap of 1.91 eV, with the Fermi level about 0.8 eV above the gap's lower edge.", "In r²SCAN+U it is a half-metal too.", "The remaining notes are on the crystal's structure and ground state.", "Another structure of this formula, one from the Materials Project in space group I4mm too but with its atoms arranged differently, lies 13 meV per atom below the crystal.", "The magnetic order is undecided, since the lowest states are too close to rank with confidence.", "The Fe ions lie on a symmetry axis and, by a rough count from the net moment, may have their d level partly filled, and no run started from a Jahn–Teller distortion that alternates from ion to ion. So r²SCAN+U could have missed a gap that needs such a distortion, or an order of the orbitals or charges.", "The crystal comes out as a metal with its U, which suits insulators: a U favours moments, and an order of charges or orbitals that would open a gap can be missed."]}, "run_times": {"this_property": ["HSE06 single point with band energies, 2 runs (17 atoms, 81 k-points, bands at 7 k-points, spin-polarised): 74 to 81 s each on 16 vCPUs (AMD EPYC).", "PBEsol+U single point, 6 runs (17 atoms, 25 k-points, spin-polarised): 7 to 19 s each on 4 vCPUs, summing to 89 s.", "PBEsol+U search for the lowest filling of the orbitals (17 atoms, 25 k-points, spin-polarised, light settings): 2.6 min on 4 vCPUs (Intel Xeon).", "Together these used 58 vCPU-minutes."]}}